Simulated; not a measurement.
{"formula": "MgCr2HfS6", "space_group": "R3", "property": "orbital make-up of the electronic states", "method": {"name": "r²SCAN, with Löwdin's projections of the states", "program": "our DFT code", "known_error": "In our tests on 61 crystals, our DFT code and VASP agreed within 0.05 eV on a centre and 1 point on a share nine times in ten, but another choice of orbitals often changes a share by 10 to 60% of itself, and typically moves a centre by 0.1 eV, or by 0.3 for an early metal's d and 0.7 for a metal's p."}, "notes": ["Our DFT code projects the states on free atoms' orbitals, made orthogonal by Löwdin's method, and our own script averages over energy, so counts and shares are approximate.", "A shell's centre is the mean energy of the middle 80% of its filled states, over all its element's atoms, and its marks are the means around their 10% and 90% points. Its count includes its share of the bonds, so a formally empty shell has one too.", "Energies are from the valence-band top, and states are counted down to −17 eV. A shell may have gaps between its marks, so its centre is a mean and needn't be a level. Weight in a distant band can pull a mark far out, and the centre too.", "The shares of the highest filled and the lowest empty state are means over any states that are degenerate with them. Those within 0.3 eV can differ, since a flatter band nearby can outweigh that state.", "The rest of the states lies in shells that aren't named, such as most elements' outer s, or in no orbital, as between the atoms. Most metals' empty p shells aren't projected on, so their neighbours' counts and shares take in part of that weight.", "These states are calculated without spin–orbit coupling, which would split Hf 5d.", "The remaining notes are on the crystal's structure and ground state.", "r²SCAN can choose the wrong magnetic order, or give one to a crystal that really has none."], "caution": "The crystal's structure or ground state is in some doubt; see the notes after the results.", "structure": {"cell": {"a": 6.219, "c": 16.893}, "sites": [["Mg", "3a", 0, 0, 0], ["Cr", "3a", 0, 0, 0.1939], ["Cr", "3a", 0, 0, 0.6942], ["Hf", "3a", 0, 0, 0.5038], ["S", "9b", 0.0306, 0.3469, 0.7689], ["S", "9b", 0.0358, 0.6895, 0.2691]], "relaxed_in": "r²SCAN", "starting_structure": "a calculated one from the Alexandria database"}, "values": {"filled_shells": {"Cr 3d": {"electrons_per_atom": 4.7, "centre_eV": -2.19, "lower_mark_eV": -4.9, "upper_mark_eV": -0.7}, "Hf 5d": {"electrons_per_atom": 2.5, "centre_eV": null, "lower_mark_eV": null, "upper_mark_eV": -1.3}, "S 3p": {"electrons_per_atom": 4.8, "centre_eV": -2.65, "lower_mark_eV": -4.7, "upper_mark_eV": -0.7}}, "shares_within_0.3_eV_of_the_valence_band_top_percent": {"S 3p": 72, "Cr 3d": 23, "Hf 5d": 2, "the rest": 3}, "shares_within_0.3_eV_of_the_conduction_band_bottom_percent": {"Cr 3d": 59, "S 3p": 25, "Hf 5d": 6, "the rest": 10}, "shares_of_the_highest_filled_state_percent": {"S 3p": 93, "Cr 3d": 2, "Hf 5d": 1, "the rest": 3}, "shares_of_the_lowest_empty_state_percent": {"Cr 3d": 66, "S 3p": 20, "Hf 5d": 5, "the rest": 10}, "other_spins_edge_below_the_valence_band_top_eV": 0.09, "other_spins_edge_above_the_conduction_band_bottom_eV": 0.7, "top_and_bottom_have_opposite_spins": false}, "ground_state": {"method": "r²SCAN", "program": "our DFT code", "energy_above_hull_meV_per_atom": 91, "magnetic_order": "ferromagnetic"}, "notes_on_the_results": {"notes": ["Part of Hf 5d lies far down, among the s bands, which pull its lower mark down to −12.3 eV, and can pull its centre too, which comes out at −4.16 eV, so neither is given as a value.", "The remaining notes are on the crystal's structure and ground state.", "Without a U, the gap in r²SCAN of a compound with moments on an open d shell can be several times too narrow."]}, "run_times": {"this_property": ["Our DFT code, r²SCAN single point with density of states (10 atoms, 6×6×6 k-mesh, 11×11×11 k-mesh for the density of states, spin-polarised): 60 s on 16 vCPUs (AMD EPYC)."]}}